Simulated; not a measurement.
{"material": "Ti₃Pd₅ on GaAs(110)", "family": "metallic compounds on III–V and II–VI semiconductors", "design": {"semiconductor": "GaAs", "face": "(110)", "contact": "Ti3Pd5"}, "name": "Ti₃Pd₅ on GaAs(110)", "semiconductor": "GaAs", "semiconductor_face": "(110)", "contact": "Ti3Pd5", "contact_structure": "relaxed from COD 1522190", "contact_space_group": "P4/mmm", "spin": "none, so any magnetic order is left out", "terminating_element": null, "segregated_element": null, "method": "Periodic cells of alternating semiconductor and contact, each with two interfaces and its own orientation of the contact, which takes the strain. The learned potential PET-MAD chose each cell's endings and arrangement. Our DFT code then relaxed all but the semiconductor's middle in r²SCAN (PAW, 480 eV). A barrier joins r²SCAN's Fermi level to the bulk's HSE06 band edges through the electrostatic potential in that middle, with spin–orbit coupling in the valence edge. It and the interface energy are means of the cell's two interfaces. The interface energy is against the bulk semiconductor and the strained contact, whose strain energy is the learned potential's, at the chemical potentials given, which are in the middle of any range that is left free, and against the pure element for any added atoms. That with no reservoir has each cell at the potentials that favour it least, of those that the two crystals allow. A relaxation has settled once its forces are under 0.12 eV/Å and the next step promises under 0.03 eV, or once they are under 0.35 eV/Å and two steps have gained under 0.03 eV.", "check_against_measurements": {"summary": "This method failed its comparison with measurements on such contacts. Against 47 published barriers of cleanly laid contacts on III–V crystals, nearly all pure metals and two on an antimony-covered face, it was 0.30 eV off (root mean square), and 0.19 eV too low on average. The difference between two contacts on one crystal was 0.22 eV off, which is worse than the 0.17 eV of predicting none, though the difference between two semiconductors under one metal did beat that. These compounds, the ordered alloys and interface energies are unchecked. So these values are this method's, and aren't known to be a real contact's.", "properties": {}}, "notes": ["arsenic's chemical potential is against its layers as r²SCAN relaxed them, which lie much further apart than in grey arsenic", "every interface is clean and at 0 K; the search lets the outer 3 to 4 Å of each crystal mix, which for a reactive metal can take up most or all of the contact, as that may be only 11 Å thick", "the search is short and can miss the lowest arrangement, and the barriers have no image lowering or band bending", "the k-mesh is shifted to leave out the zone's centre, so states at a band's very edge aren't sampled; a negative barrier means that the Fermi level lies in the band, and its size is rough", "VASP supplied the band edges' small steps from the k-mesh to the true extrema, and the spin–orbit shift"], "electron_barrier_eV": 0.45, "hole_barrier_eV": 0.77, "hse06_band_gap_eV": 1.23, "interface_energy_J_per_m2": 0.36, "interface_energy_with_no_reservoir_J_per_m2": 0.74, "values_are": "means over the cells", "cells_without_a_result": 0, "barrier_standard_error_eV": 0.1, "barrier_standard_error_is": "from the 0.14 eV by which such a contact's cells usually scatter", "chemical_potentials_against_the_elements_eV": {"Ga": -0.45, "As": -0.45, "Ti": -0.86, "Pd": -0.51}, "cells": [{"contact_face": "(001)", "contact_strains_percent": [6.0, -0.0], "area_angstrom2": 68.2, "formula": "As42Ga42Pd36Ti18", "electron_barrier_eV": 0.5, "hole_barrier_eV": 0.72, "interface_energy_J_per_m2": 0.33, "k_mesh": [4, 4, 1], "largest_force_eV_per_angstrom": 0.058, "relaxation_settled": true, "thickest_mixed_layer_angstrom": 0.0, "contact_atoms": 54, "contact_atoms_over_3.6_angstrom_from_the_semiconductors": 30, "structure_from_the_learned_potential": {"lattice_angstrom": [[4.01, 5.671, 0.0], [-8.019, 5.671, 0.0], [1.999, -2.833, 40.289]], "species": ["Pd", "Pd", "Pd", "Pd", "Pd", "Pd", "Ti", "Ti", "Ti", "Ti", "Ti", "Ti", "Pd", "Pd", "Pd", "Pd", "Pd", "Pd", "As", "As", "Ga", "Ga", "As", "Ga", "Ga", "As", "Ga", "Ga", "As", "As", "As", "As", "As", "Ga", "Ga", "Ga", "Ga", "Ga", "Ga", "As", "As", "As", "Ga", "As", "Ga", "As", "Ga", "As", "Ga", "As", "Ga", "As", "Ga", "As", "Ga", "As", "Ga", "As", "Ga", "As", "Ga", "As", "Ga", "As", "Ga", "As", "Ga", "As", "Ga", "As", "Ga", "As", "Ga", "As", "Ga", "As", "Ga", "As", "Ga", "As", "Ga", "As", "Ga", "As", "As", "As", "As", "Ga", "Ga", "Ga", "Ga", "Ga", "As", "Ga", "As", "As", "As", "Ga", "Ga", "As", "As", "Ga", "Pd", "Pd", "Pd", "Pd", "Pd", "Pd", "Ti", "Ti", "Ti", "Ti", "Ti", "Ti", "Pd", "Pd", "Pd", "Pd", "Pd", "Pd", "Pd", "Pd", "Pd", "Pd", "Pd", "Pd", "Ti", "Ti", "Ti", "Ti", "Ti", "Ti", "Pd", "Pd", "Pd", "Pd", "Pd", "Pd"], "cartesian_positions_angstrom": [[2.037, 4.805, -18.398], [0.116, 2.074, -18.382], [-2.74, 3.96, -18.233], [-3.188, 8.517, -18.195], [-5.138, 5.764, -18.195], [-0.692, 6.848, -18.186], [-3.652, 11.0, -17.242], [1.825, 7.168, -17.209], [-0.326, 4.432, -17.178], [-5.584, 8.143, -17.1], [-0.962, 9.145, -16.768], [-2.901, 6.257, -16.625], [1.94, 4.683, -15.646], [-2.365, 3.557, -15.589], [0.139, 2.187, -15.616], [-3.549, 9.059, -15.521], [-5.808, 5.825, -15.522], [-0.054, 6.767, -15.505], [-5.626, 8.03, -14.382], [-2.148, 7.372, -14.325], [-0.355, 4.547, -14.374], [-3.753, 5.172, -14.264], [2.02, 7.17, -14.153], [-3.965, 11.195, -14.217], [-2.035, 8.54, -12.093], [-3.973, 4.191, -12.033], [-5.936, 8.658, -11.981], [-2.02, 2.698, -11.932], [-0.059, 4.166, -11.981], [-3.946, 10.09, -11.982], [-2.021, 7.096, -10.086], [-5.968, 7.122, -10.054], [1.982, 7.006, -9.946], [-4.003, 5.661, -10.048], [-0.05, 5.656, -10.016], [-3.963, 11.392, -9.954], [-1.998, 8.492, -8.034], [-5.995, 8.518, -8.021], [-2.022, 2.833, -8.001], [-4.014, 4.256, -8.032], [-0.013, 4.233, -8.02], [-3.984, 9.924, -8.003], [-4.01, 5.671, -6.015], [-2.005, 7.088, -6.015], [0.0, 0.0, -6.015], [-6.015, 7.088, -6.015], [0.0, 5.671, -6.015], [-2.005, 1.418, -6.015], [-2.005, 8.506, -4.01], [-4.01, 4.253, -4.01], [2.005, 2.835, -4.01], [-4.01, 9.924, -4.01], [-2.005, 2.835, -4.01], [0.0, 4.253, -4.01], [-4.01, 5.671, -2.005], [-2.005, 7.088, -2.005], [0.0, 0.0, -2.005], [-6.015, 7.088, -2.005], [0.0, 5.671, -2.005], [-2.005, 1.418, -2.005], [-2.005, 8.506, 0.0], [-4.01, 4.253, 0.0], [2.005, 2.835, 0.0], [-4.01, 9.924, 0.0], [-2.005, 2.835, 0.0], [0.0, 4.253, 0.0], [-4.01, 5.671, 2.005], [-2.005, 7.088, 2.005], [0.0, 0.0, 2.005], [-6.015, 7.088, 2.005], [0.0, 5.671, 2.005], [-2.005, 1.418, 2.005], [-2.005, 8.506, 4.01], [-4.01, 4.253, 4.01], [2.005, 2.835, 4.01], [-4.01, 9.924, 4.01], [-2.005, 2.835, 4.01], [0.0, 4.253, 4.01], [-4.01, 5.671, 6.015], [-2.005, 7.088, 6.015], [0.0, 0.0, 6.015], [-6.015, 7.088, 6.015], [0.0, 5.671, 6.015], [-2.005, 1.418, 6.015], [-4.036, 9.849, 7.956], [-3.97, 4.283, 8.051], [-0.027, 4.27, 8.072], [-1.968, 8.559, 7.956], [-6.073, 8.505, 8.009], [-2.002, 2.824, 8.027], [-4.03, 11.214, 9.935], [-3.94, 5.823, 9.976], [-6.078, 7.007, 9.974], [-0.037, 5.703, 10.089], [-1.948, 7.253, 9.983], [2.031, 7.028, 10.025], [-4.001, 10.013, 12.155], [-1.959, 8.361, 12.215], [-1.756, 2.343, 12.253], [-0.153, 4.534, 12.322], [-3.631, 5.203, 12.378], [-6.375, 7.386, 12.368], [1.942, 3.935, 13.503], [-1.551, 6.225, 13.518], [-3.804, 2.997, 13.523], [-5.886, 5.024, 13.613], [-0.368, 0.73, 13.587], [-4.081, 7.526, 13.639], [-0.908, 3.425, 14.635], [1.036, 6.316, 14.758], [-3.585, 5.315, 15.096], [-6.35, 7.273, 15.173], [-4.196, 10.01, 15.205], [-1.659, 8.173, 15.237], [1.311, 4.022, 16.183], [-3.149, 2.933, 16.194], [-1.19, 5.691, 16.192], [-0.75, 1.122, 16.23], [-5.902, 4.918, 16.378], [-3.99, 7.643, 16.393], [-1.534, 8.119, 17.796], [1.013, 6.301, 17.79], [-4.318, 10.086, 17.798], [-3.512, 5.265, 17.801], [-0.902, 3.428, 17.793], [-6.409, 7.309, 17.8], [-1.25, 5.767, 19.139], [1.384, 3.958, 19.138], [-3.961, 7.668, 19.14], [-3.234, 2.952, 19.138], [-0.66, 1.077, 19.139], [-5.932, 4.877, 19.141], [-1.526, 8.111, 20.488], [1.016, 6.298, 20.5], [-4.328, 10.086, 20.49], [-3.515, 5.261, 20.486], [-0.902, 3.428, 20.481], [-6.405, 7.305, 20.484]]}, "structure_relaxed_in_r2scan": {"lattice_angstrom": [[4.01, 5.671, 0.0], [-8.019, 5.671, 0.0], [1.995, -2.834, 40.269]], "species": ["Pd", "Pd", "Pd", "Pd", "Pd", "Pd", "Ti", "Ti", "Ti", "Ti", "Ti", "Ti", "Pd", "Pd", "Pd", "Pd", "Pd", "Pd", "As", "As", "Ga", "Ga", "As", "Ga", "Ga", "As", "Ga", "Ga", "As", "As", "As", "As", "As", "Ga", "Ga", "Ga", "Ga", "Ga", "Ga", "As", "As", "As", "Ga", "As", "Ga", "As", "Ga", "As", "Ga", "As", "Ga", "As", "Ga", "As", "Ga", "As", "Ga", "As", "Ga", "As", "Ga", "As", "Ga", "As", "Ga", "As", "Ga", "As", "Ga", "As", "Ga", "As", "Ga", "As", "Ga", "As", "Ga", "As", "Ga", "As", "Ga", "As", "Ga", "As", "As", "As", "As", "Ga", "Ga", "Ga", "Ga", "Ga", "As", "Ga", "As", "As", "As", "Ga", "Ga", "As", "As", "Ga", "Pd", "Pd", "Pd", "Pd", "Pd", "Pd", "Ti", "Ti", "Ti", "Ti", "Ti", "Ti", "Pd", "Pd", "Pd", "Pd", "Pd", "Pd", "Pd", "Pd", "Pd", "Pd", "Pd", "Pd", "Ti", "Ti", "Ti", "Ti", "Ti", "Ti", "Pd", "Pd", "Pd", "Pd", "Pd", "Pd"], "cartesian_positions_angstrom": [[2.043, 4.798, -18.384], [0.121, 2.089, -18.378], [-2.704, 3.956, -18.235], [-3.197, 8.571, -18.217], [-5.174, 5.757, -18.194], [-0.67, 6.823, -18.187], [-3.651, 11.023, -17.226], [1.826, 7.169, -17.195], [-0.321, 4.433, -17.151], [-5.566, 8.136, -17.096], [-0.97, 9.144, -16.784], [-2.864, 6.275, -16.59], [1.944, 4.688, -15.627], [-2.36, 3.576, -15.582], [0.127, 2.171, -15.631], [-3.519, 9.054, -15.548], [-5.786, 5.839, -15.517], [-0.081, 6.791, -15.508], [-5.657, 8.078, -14.402], [-2.17, 7.37, -14.297], [-0.335, 4.56, -14.374], [-3.752, 5.17, -14.24], [2.048, 7.137, -14.176], [-3.933, 11.16, -14.212], [-2.052, 8.527, -12.077], [-3.989, 4.183, -12.016], [-5.952, 8.663, -11.995], [-2.031, 2.682, -11.962], [-0.074, 4.155, -11.968], [-3.955, 10.084, -11.963], [-2.024, 7.093, -10.063], [-5.968, 7.129, -10.054], [1.974, 7.011, -9.954], [-4.008, 5.657, -10.04], [-0.055, 5.646, -10.018], [-3.964, 11.399, -9.949], [-2.003, 8.492, -8.033], [-5.996, 8.517, -8.028], [-2.025, 2.829, -8.011], [-4.016, 4.257, -8.025], [-0.012, 4.234, -8.018], [-3.986, 9.932, -8.0], [-4.01, 5.671, -6.015], [-2.005, 7.088, -6.015], [0.0, 0.0, -6.015], [-6.015, 7.088, -6.015], [0.0, 5.671, -6.015], [-2.005, 1.418, -6.015], [-2.005, 8.506, -4.01], [-4.01, 4.253, -4.01], [2.005, 2.835, -4.01], [-4.01, 9.924, -4.01], [-2.005, 2.835, -4.01], [0.0, 4.253, -4.01], [-4.01, 5.671, -2.005], [-2.005, 7.088, -2.005], [0.0, 0.0, -2.005], [-6.015, 7.088, -2.005], [0.0, 5.671, -2.005], [-2.005, 1.418, -2.005], [-2.005, 8.506, 0.0], [-4.01, 4.253, 0.0], [2.005, 2.835, 0.0], [-4.01, 9.924, 0.0], [-2.005, 2.835, 0.0], [0.0, 4.253, 0.0], [-4.01, 5.671, 2.005], [-2.005, 7.088, 2.005], [0.0, 0.0, 2.005], [-6.015, 7.088, 2.005], [0.0, 5.671, 2.005], [-2.005, 1.418, 2.005], [-2.005, 8.506, 4.01], [-4.01, 4.253, 4.01], [2.005, 2.835, 4.01], [-4.01, 9.924, 4.01], [-2.005, 2.835, 4.01], [0.0, 4.253, 4.01], [-4.01, 5.671, 6.015], [-2.005, 7.088, 6.015], [0.0, 0.0, 6.015], [-6.015, 7.088, 6.015], [0.0, 5.671, 6.015], [-2.005, 1.418, 6.015], [-4.042, 9.854, 7.958], [-3.974, 4.291, 8.049], [-0.027, 4.265, 8.051], [-1.968, 8.563, 7.955], [-6.074, 8.495, 8.02], [-2.009, 2.823, 8.028], [-4.042, 11.196, 9.964], [-3.954, 5.828, 9.99], [-6.093, 6.997, 9.964], [-0.052, 5.692, 10.07], [-1.957, 7.248, 9.966], [2.018, 7.024, 10.01], [-3.975, 9.976, 12.175], [-1.934, 8.328, 12.212], [-1.755, 2.342, 12.234], [-0.173, 4.537, 12.293], [-3.66, 5.244, 12.399], [-6.355, 7.398, 12.371], [1.915, 3.958, 13.507], [-1.523, 6.219, 13.547], [-3.787, 3.006, 13.517], [-5.895, 5.01, 13.631], [-0.364, 0.746, 13.58], [-4.078, 7.527, 13.626], [-0.869, 3.443, 14.589], [1.026, 6.312, 14.781], [-3.57, 5.305, 15.096], [-6.345, 7.272, 15.149], [-4.196, 10.008, 15.193], [-1.655, 8.191, 15.225], [1.326, 3.991, 16.185], [-3.18, 2.925, 16.195], [-1.2, 5.739, 16.216], [-0.709, 1.124, 16.232], [-5.901, 4.929, 16.377], [-3.983, 7.636, 16.382], [-1.557, 8.147, 17.787], [1.044, 6.283, 17.779], [-4.306, 10.077, 17.784], [-3.517, 5.258, 17.788], [-0.918, 3.443, 17.782], [-6.394, 7.312, 17.786], [-1.242, 5.784, 19.134], [1.386, 3.963, 19.134], [-3.965, 7.66, 19.134], [-3.244, 2.942, 19.134], [-0.651, 1.083, 19.134], [-5.929, 4.89, 19.134], [-1.556, 8.144, 20.482], [1.043, 6.282, 20.492], [-4.31, 10.076, 20.485], [-3.52, 5.257, 20.481], [-0.919, 3.442, 20.485], [-6.391, 7.31, 20.482]]}}, {"contact_face": "(001)", "contact_strains_percent": [-0.0, -5.8], "area_angstrom2": 90.9, "formula": "As52Ga52Pd54Ti27", "electron_barrier_eV": 0.4, "hole_barrier_eV": 0.83, "interface_energy_J_per_m2": 0.38, "k_mesh": [4, 4, 1], "largest_force_eV_per_angstrom": 0.04, "relaxation_settled": true, "thickest_mixed_layer_angstrom": 0.0, "contact_atoms": 81, "contact_atoms_over_3.6_angstrom_from_the_semiconductors": 45, "structure_from_the_learned_potential": {"lattice_angstrom": [[8.019, 5.671, 0.0], [-8.019, 5.671, 0.0], [-1.782, -2.559, 39.221]], "species": ["Pd", "Pd", "Pd", "Pd", "Pd", "Pd", "Pd", "Pd", "Pd", "Ti", "Ti", "Ti", "Ti", "Ti", "Ti", "Ti", "Ti", "Ti", "Pd", "Pd", "Pd", "Pd", "Pd", "Pd", "Pd", "Pd", "Pd", "As", "Ga", "Ga", "As", "Ga", "As", "Ga", "As", "As", "As", "Ga", "Ga", "As", "As", "Ga", "Ga", "Ga", "Ga", "Ga", "Ga", "As", "As", "As", "As", "Ga", "As", "Ga", "As", "Ga", "As", "Ga", "As", "Ga", "As", "Ga", "As", "Ga", "As", "Ga", "As", "Ga", "As", "Ga", "As", "Ga", "As", "Ga", "As", "Ga", "As", "Ga", "As", "Ga", "As", "Ga", "As", "Ga", "As", "Ga", "As", "Ga", "As", "Ga", "As", "Ga", "As", "Ga", "As", "Ga", "As", "Ga", "As", "Ga", "As", "Ga", "As", "Ga", "As", "Ga", "As", "As", "As", "As", "As", "Ga", "Ga", "Ga", "Ga", "Ga", "Ga", "Ga", "As", "As", "Ga", "As", "As", "As", "As", "Ga", "As", "Ga", "As", "Ga", "Ga", "Pd", "Pd", "Pd", "Pd", "Pd", "Pd", "Pd", "Pd", "Pd", "Ti", "Ti", "Ti", "Ti", "Ti", "Ti", "Ti", "Ti", "Ti", "Pd", "Pd", "Pd", "Pd", "Pd", "Pd", "Pd", "Pd", "Pd", "Pd", "Pd", "Pd", "Pd", "Pd", "Pd", "Pd", "Pd", "Pd", "Ti", "Ti", "Ti", "Ti", "Ti", "Ti", "Ti", "Ti", "Ti", "Pd", "Pd", "Pd", "Pd", "Pd", "Pd", "Pd", "Pd", "Pd"], "cartesian_positions_angstrom": [[4.389, 8.145, -16.693], [7.197, 6.341, -16.583], [1.624, 10.301, -16.614], [-0.188, 7.532, -16.57], [-1.841, 5.144, -16.593], [-4.69, 7.116, -16.344], [2.61, 5.487, -16.466], [-3.0, 9.407, -16.339], [1.009, 3.122, -16.327], [-4.092, 4.722, -15.5], [2.112, 7.906, -15.517], [-1.455, 2.849, -15.426], [-0.508, 9.806, -15.342], [-2.341, 7.264, -15.202], [0.339, 5.379, -15.203], [4.766, 5.982, -15.207], [-6.782, 6.658, -14.843], [3.036, 3.47, -14.472], [6.837, 6.442, -13.804], [4.297, 8.225, -13.858], [1.902, 9.943, -13.815], [-4.328, 6.532, -13.64], [2.42, 6.054, -13.728], [0.035, 7.728, -13.68], [-1.996, 4.908, -13.692], [0.292, 3.193, -13.586], [-2.293, 9.485, -13.591], [0.227, 5.393, -12.447], [-2.215, 7.317, -12.38], [-1.762, 2.616, -12.231], [-0.164, 10.274, -12.422], [2.189, 2.334, -12.187], [3.774, 4.518, -12.222], [2.226, 8.029, -12.198], [-4.07, 4.539, -12.152], [6.029, 7.122, -10.064], [-6.017, 7.006, -9.986], [-0.038, 11.291, -10.105], [4.001, 5.709, -10.05], [-2.045, 7.041, -9.967], [2.048, 7.187, -9.929], [0.046, 5.784, -9.98], [-4.013, 5.604, -9.885], [2.007, 2.829, -8.021], [-1.976, 2.808, -8.02], [-2.024, 8.539, -8.0], [1.996, 8.563, -7.944], [4.001, 4.266, -8.058], [0.016, 4.246, -8.068], [-0.021, 9.934, -8.053], [-3.986, 4.194, -7.945], [-4.01, 5.671, -6.015], [2.005, 7.088, -6.015], [0.0, 0.0, -6.015], [-2.005, 7.088, -6.015], [0.0, 5.671, -6.015], [-2.005, 1.418, -6.015], [4.01, 5.671, -6.015], [2.005, 1.418, -6.015], [-2.005, 8.506, -4.01], [-4.01, 4.253, -4.01], [2.005, 2.835, -4.01], [0.0, 9.924, -4.01], [2.005, 8.506, -4.01], [0.0, 4.253, -4.01], [-2.005, 2.835, -4.01], [4.01, 4.253, -4.01], [-8.019, 5.671, -2.005], [-2.005, 7.088, -2.005], [4.01, 5.671, -2.005], [2.005, 1.418, -2.005], [-4.01, 5.671, -2.005], [2.005, 7.088, -2.005], [0.0, 5.671, -2.005], [6.015, 7.088, -2.005], [2.005, 2.835, 0.0], [0.0, 9.924, 0.0], [-2.005, 2.835, 0.0], [4.01, 4.253, 0.0], [-2.005, 8.506, 0.0], [-4.01, 4.253, 0.0], [2.005, 8.506, 0.0], [0.0, 4.253, 0.0], [4.01, 5.671, 2.005], [-6.015, 7.088, 2.005], [0.0, 5.671, 2.005], [-2.005, 1.418, 2.005], [0.0, 0.0, 2.005], [-2.005, 7.088, 2.005], [-4.01, 5.671, 2.005], [2.005, 7.088, 2.005], [-2.005, 2.835, 4.01], [4.01, 4.253, 4.01], [2.005, 8.506, 4.01], [0.0, 4.253, 4.01], [2.005, 2.835, 4.01], [0.0, 9.924, 4.01], [-2.005, 8.506, 4.01], [-4.01, 4.253, 4.01], [0.0, 5.671, 6.015], [-2.005, 1.418, 6.015], [-4.01, 5.671, 6.015], [2.005, 7.088, 6.015], [4.01, 5.671, 6.015], [-6.015, 7.088, 6.015], [0.0, 0.0, 6.015], [-2.005, 7.088, 6.015], [-3.993, 4.187, 7.951], [-0.025, 9.92, 8.016], [0.013, 4.239, 8.059], [3.997, 4.275, 8.067], [1.992, 8.552, 7.942], [-2.036, 8.536, 8.004], [2.009, 2.834, 8.02], [-1.981, 2.801, 8.041], [-4.018, 5.605, 9.882], [0.04, 5.781, 9.963], [-0.042, 11.293, 10.034], [2.042, 7.193, 9.936], [-2.049, 7.034, 9.977], [4.009, 5.721, 10.064], [-6.02, 7.008, 9.984], [6.034, 7.12, 10.119], [-4.149, 4.665, 12.203], [-0.163, 9.973, 12.178], [2.093, 8.188, 12.154], [3.818, 4.539, 12.252], [2.21, 2.298, 12.207], [0.231, 5.286, 12.405], [-2.228, 7.222, 12.401], [-1.756, 2.358, 12.434], [-2.226, 9.426, 13.555], [2.391, 6.135, 13.582], [-1.994, 4.882, 13.672], [0.358, 3.14, 13.633], [0.009, 7.671, 13.71], [-4.334, 6.605, 13.762], [7.313, 6.147, 13.756], [4.166, 8.372, 13.783], [1.771, 10.097, 13.865], [3.05, 3.466, 14.501], [4.832, 5.999, 14.76], [-6.736, 6.685, 15.232], [0.382, 5.396, 15.128], [-2.302, 7.284, 15.286], [-1.434, 2.8, 15.378], [-0.477, 9.755, 15.405], [2.152, 7.896, 15.471], [-4.043, 4.71, 15.522], [-2.963, 9.552, 16.311], [2.742, 5.522, 16.306], [1.031, 3.268, 16.356], [-4.572, 7.128, 16.496], [-1.731, 5.106, 16.566], [6.861, 6.261, 16.554], [4.432, 7.982, 16.59], [-0.076, 7.492, 16.608], [1.698, 10.161, 16.686], [2.193, 7.742, 18.222], [-3.99, 4.694, 18.17], [-2.364, 7.321, 18.197], [4.724, 5.876, 18.321], [-1.275, 2.907, 18.182], [0.539, 5.314, 18.246], [-0.7, 9.712, 18.151], [-6.87, 6.778, 18.11], [3.021, 3.562, 18.316], [4.41, 8.195, 19.622], [-1.858, 5.04, 19.606], [-0.117, 7.548, 19.61], [7.036, 6.31, 19.474], [0.848, 3.159, 19.714], [2.62, 5.677, 19.818], [1.671, 10.064, 19.405], [-4.588, 6.905, 19.462], [-2.756, 9.421, 19.744], [2.112, 8.009, 21.008], [-4.256, 4.775, 20.98], [-2.49, 7.153, 21.029], [4.993, 6.034, 21.068], [-1.354, 2.766, 21.015], [0.283, 5.357, 21.044], [-0.445, 9.879, 20.905], [-6.747, 6.532, 20.89], [3.099, 3.29, 21.089]]}, "structure_relaxed_in_r2scan": {"lattice_angstrom": [[8.019, 5.671, 0.0], [-8.019, 5.671, 0.0], [-1.788, -2.564, 39.186]], "species": ["Pd", "Pd", "Pd", "Pd", "Pd", "Pd", "Pd", "Pd", "Pd", "Ti", "Ti", "Ti", "Ti", "Ti", "Ti", "Ti", "Ti", "Ti", "Pd", "Pd", "Pd", "Pd", "Pd", "Pd", "Pd", "Pd", "Pd", "As", "Ga", "Ga", "As", "Ga", "As", "Ga", "As", "As", "As", "Ga", "Ga", "As", "As", "Ga", "Ga", "Ga", "Ga", "Ga", "Ga", "As", "As", "As", "As", "Ga", "As", "Ga", "As", "Ga", "As", "Ga", "As", "Ga", "As", "Ga", "As", "Ga", "As", "Ga", "As", "Ga", "As", "Ga", "As", "Ga", "As", "Ga", "As", "Ga", "As", "Ga", "As", "Ga", "As", "Ga", "As", "Ga", "As", "Ga", "As", "Ga", "As", "Ga", "As", "Ga", "As", "Ga", "As", "Ga", "As", "Ga", "As", "Ga", "As", "Ga", "As", "Ga", "As", "Ga", "As", "As", "As", "As", "As", "Ga", "Ga", "Ga", "Ga", "Ga", "Ga", "Ga", "As", "As", "Ga", "As", "As", "As", "As", "Ga", "As", "Ga", "As", "Ga", "Ga", "Pd", "Pd", "Pd", "Pd", "Pd", "Pd", "Pd", "Pd", "Pd", "Ti", "Ti", "Ti", "Ti", "Ti", "Ti", "Ti", "Ti", "Ti", "Pd", "Pd", "Pd", "Pd", "Pd", "Pd", "Pd", "Pd", "Pd", "Pd", "Pd", "Pd", "Pd", "Pd", "Pd", "Pd", "Pd", "Pd", "Ti", "Ti", "Ti", "Ti", "Ti", "Ti", "Ti", "Ti", "Ti", "Pd", "Pd", "Pd", "Pd", "Pd", "Pd", "Pd", "Pd", "Pd"], "cartesian_positions_angstrom": [[4.404, 8.15, -16.648], [7.092, 6.312, -16.589], [1.679, 10.237, -16.656], [-0.134, 7.52, -16.539], [-1.809, 5.118, -16.546], [-4.565, 7.132, -16.422], [2.661, 5.576, -16.412], [-2.904, 9.489, -16.348], [0.994, 3.237, -16.354], [-4.079, 4.744, -15.48], [2.128, 7.937, -15.457], [-1.44, 2.82, -15.367], [-0.456, 9.792, -15.372], [-2.318, 7.304, -15.22], [0.359, 5.397, -15.172], [4.819, 6.029, -15.055], [-6.715, 6.741, -15.121], [3.089, 3.515, -14.523], [7.189, 6.254, -13.808], [4.22, 8.3, -13.806], [1.79, 10.095, -13.818], [-4.344, 6.573, -13.67], [2.434, 6.082, -13.666], [0.045, 7.743, -13.616], [-2.011, 4.921, -13.677], [0.306, 3.182, -13.569], [-2.29, 9.54, -13.596], [0.2, 5.39, -12.437], [-2.22, 7.328, -12.401], [-1.761, 2.4, -12.355], [-0.2, 10.045, -12.248], [2.182, 2.305, -12.205], [3.736, 4.476, -12.202], [2.212, 8.107, -12.184], [-4.104, 4.613, -12.164], [6.01, 7.105, -10.084], [-6.057, 7.013, -9.975], [-0.053, 11.267, -10.062], [3.98, 5.692, -10.044], [-2.075, 7.044, -9.972], [2.036, 7.193, -9.929], [0.026, 5.799, -9.986], [-4.044, 5.624, -9.89], [1.988, 2.833, -8.026], [-1.983, 2.808, -8.041], [-2.039, 8.532, -8.011], [1.991, 8.558, -7.945], [3.988, 4.263, -8.039], [0.004, 4.257, -8.06], [-0.028, 9.921, -8.014], [-3.996, 4.2, -7.949], [-4.01, 5.671, -6.015], [2.005, 7.088, -6.015], [0.0, 0.0, -6.015], [-2.005, 7.088, -6.015], [0.0, 5.671, -6.015], [-2.005, 1.418, -6.015], [4.01, 5.671, -6.015], [2.005, 1.418, -6.015], [-2.005, 8.506, -4.01], [-4.01, 4.253, -4.01], [2.005, 2.835, -4.01], [0.0, 9.924, -4.01], [2.005, 8.506, -4.01], [0.0, 4.253, -4.01], [-2.005, 2.835, -4.01], [4.01, 4.253, -4.01], [-8.019, 5.671, -2.005], [-2.005, 7.088, -2.005], [4.01, 5.671, -2.005], [2.005, 1.418, -2.005], [-4.01, 5.671, -2.005], [2.005, 7.088, -2.005], [0.0, 5.671, -2.005], [6.015, 7.088, -2.005], [2.005, 2.835, 0.0], [0.0, 9.924, 0.0], [-2.005, 2.835, 0.0], [4.01, 4.253, 0.0], [-2.005, 8.506, 0.0], [-4.01, 4.253, 0.0], [2.005, 8.506, 0.0], [0.0, 4.253, 0.0], [4.01, 5.671, 2.005], [-6.015, 7.088, 2.005], [0.0, 5.671, 2.005], [-2.005, 1.418, 2.005], [0.0, 0.0, 2.005], [-2.005, 7.088, 2.005], [-4.01, 5.671, 2.005], [2.005, 7.088, 2.005], [-2.005, 2.835, 4.01], [4.01, 4.253, 4.01], [2.005, 8.506, 4.01], [0.0, 4.253, 4.01], [2.005, 2.835, 4.01], [0.0, 9.924, 4.01], [-2.005, 8.506, 4.01], [-4.01, 4.253, 4.01], [0.0, 5.671, 6.015], [-2.005, 1.418, 6.015], [-4.01, 5.671, 6.015], [2.005, 7.088, 6.015], [4.01, 5.671, 6.015], [-6.015, 7.088, 6.015], [0.0, 0.0, 6.015], [-2.005, 7.088, 6.015], [-3.999, 4.193, 7.951], [-0.026, 9.926, 8.012], [0.003, 4.251, 8.049], [3.995, 4.276, 8.054], [1.986, 8.554, 7.946], [-2.036, 8.532, 8.016], [1.999, 2.844, 8.019], [-1.984, 2.802, 8.049], [-4.046, 5.619, 9.889], [0.026, 5.782, 9.974], [-0.042, 11.285, 10.054], [2.032, 7.183, 9.926], [-2.07, 7.03, 9.972], [3.999, 5.706, 10.07], [-6.044, 7.028, 9.966], [6.023, 7.119, 10.112], [-4.119, 4.682, 12.199], [-0.121, 9.947, 12.166], [2.079, 8.179, 12.152], [3.786, 4.531, 12.27], [2.228, 2.302, 12.198], [0.204, 5.306, 12.412], [-2.25, 7.264, 12.407], [-1.746, 2.325, 12.434], [-2.207, 9.489, 13.541], [2.372, 6.13, 13.579], [-1.997, 4.904, 13.692], [0.359, 3.138, 13.602], [-0.021, 7.62, 13.694], [-4.347, 6.614, 13.746], [7.332, 6.152, 13.764], [4.155, 8.332, 13.733], [1.791, 10.119, 13.857], [3.089, 3.471, 14.536], [4.822, 5.996, 14.818], [-6.729, 6.69, 15.25], [0.378, 5.374, 15.174], [-2.306, 7.298, 15.276], [-1.43, 2.783, 15.361], [-0.445, 9.748, 15.396], [2.15, 7.896, 15.455], [-4.052, 4.694, 15.484], [-2.903, 9.537, 16.318], [2.726, 5.551, 16.33], [0.996, 3.244, 16.371], [-4.544, 7.076, 16.495], [-1.769, 5.096, 16.551], [6.924, 6.25, 16.55], [4.427, 8.024, 16.584], [-0.082, 7.498, 16.588], [1.703, 10.132, 16.685], [2.178, 7.776, 18.205], [-4.015, 4.71, 18.152], [-2.342, 7.32, 18.194], [4.76, 5.888, 18.305], [-1.294, 2.888, 18.138], [0.508, 5.339, 18.222], [-0.641, 9.714, 18.168], [-6.821, 6.725, 18.109], [3.067, 3.538, 18.274], [4.424, 8.193, 19.595], [-1.84, 5.039, 19.568], [-0.096, 7.56, 19.616], [7.051, 6.312, 19.492], [0.849, 3.166, 19.61], [2.629, 5.671, 19.753], [1.686, 10.088, 19.484], [-4.558, 6.918, 19.501], [-2.747, 9.429, 19.728], [2.176, 7.971, 21.002], [-4.161, 4.764, 20.961], [-2.421, 7.148, 21.011], [4.966, 6.034, 21.064], [-1.341, 2.796, 20.969], [0.32, 5.323, 21.031], [-0.478, 9.886, 20.949], [-6.754, 6.601, 20.883], [3.042, 3.339, 21.025]]}}], "notes_on_the_results": {"notes": ["the search could add or remove atoms at the chemical potentials given, as if from a reservoir, and the interface energy includes what that gained; had the two crystals been their only source, with pure elements left over, the same cells would give 0.74 J/m², or less if those elements reacted in turn", "the calculated gap is 0.2 to 0.4 eV narrower than the measured one"]}, "run_times": ["structure search with the learned potential PET-MAD, 3 runs (138 to 187 atoms): 1,138 to 1,489 s each on 16 vCPUs (AMD EPYC).", "r²SCAN relaxation in our DFT code (138 atoms): 151 s on 16 vCPUs (AMD EPYC).", "r²SCAN single point in our DFT code (138 atoms): 610 s on 60 vCPUs (AMD EPYC).", "r²SCAN relaxation in our DFT code (185 atoms): 348 s on 60 vCPUs (AMD EPYC).", "r²SCAN single point in our DFT code (185 atoms): 245 s on 60 vCPUs (AMD EPYC)."]}